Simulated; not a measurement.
{"series": "Ions by the loss of H from SnH3X, in the gas", "what_changes": "the ligand X", "about": "These values are gathered from the members' own records, and the series may have further members that aren't given here. A pair of members is compared in the methods that have both. The methods disagree on it if two put it in opposite orders, each by more than any stated margin, and it's otherwise too close to tell if one is within that margin. Signs are counted likewise. A percentage is null where the mean size is within the margin. Agreement between methods doesn't show that they're right.", "quantities": [{"quantity": "the threshold at 0 K of dissociative attachment, with the electron on what is lost, in eV", "methods_and_checks": ["A threshold is the least energy that an electron has to bring for the parts at rest, with no barrier or resonance calculated, and a negative one means that the step gives out energy. Single points in PySCF, in a triple-zeta basis with diffuse functions (quadruple zeta for CCSD(T)), on ωB97X-D3(BJ) structures, with a shared spin–orbit shift and, unless the value is vertical, zero-point energy. A member may never have been made. Each ion has the lowest form that any start reached. Other isomers weren't searched for, and may lie lower. Thresholds of attachment aren't checked against measurements."], "members": [{"member": "e⁻ + SnH3Me → SnH2Me + H⁻ (X = Me)", "ωB97M-V": 2.46, "PBE0-D3(BJ)": 2.53, "r²SCAN-D4": 2.44, "B2GP-PLYP-D3(BJ)": 2.65, "CCSD(T)": 2.52}, {"member": "e⁻ + SnH3Et → SnH2Et + H⁻ (X = Et)", "ωB97M-V": 2.45, "PBE0-D3(BJ)": 2.51, "r²SCAN-D4": 2.42, "B2GP-PLYP-D3(BJ)": 2.63, "CCSD(T)": 2.51}, {"member": "e⁻ + SnH3(iPr) → SnH2(iPr) + H⁻ (X = iPr, isopropyl)", "ωB97M-V": 2.44, "PBE0-D3(BJ)": 2.5, "r²SCAN-D4": 2.4, "B2GP-PLYP-D3(BJ)": 2.62, "CCSD(T)": 2.5}, {"member": "e⁻ + SnH3(tBu) → SnH2(tBu) + H⁻ (X = tBu, tert-butyl)", "ωB97M-V": 2.44, "PBE0-D3(BJ)": 2.49, "r²SCAN-D4": 2.39, "B2GP-PLYP-D3(BJ)": 2.61, "CCSD(T)": 2.49}, {"member": "e⁻ + SnH3(CF3) → SnH2(CF3) + H⁻ (X = CF3, trifluoromethyl)", "ωB97M-V": 2.46, "PBE0-D3(BJ)": 2.52, "r²SCAN-D4": 2.42, "B2GP-PLYP-D3(BJ)": 2.64, "CCSD(T)": 2.52}, {"member": "e⁻ + SnH3(vinyl) → SnH2(vinyl) + H⁻ (X = vinyl, vinyl)", "ωB97M-V": 2.42, "PBE0-D3(BJ)": 2.48, "r²SCAN-D4": 2.37, "B2GP-PLYP-D3(BJ)": 2.6, "CCSD(T)": 2.48}, {"member": "e⁻ + SnH3Ph → SnH2Ph + H⁻ (X = Ph)", "ωB97M-V": 2.42, "PBE0-D3(BJ)": 2.47, "r²SCAN-D4": 2.37, "B2GP-PLYP-D3(BJ)": 2.6, "CCSD(T)": 2.47}, {"member": "e⁻ + SnH3(SiH3) → SnH2(SiH3) + H⁻ (X = SiH3, silyl)", "ωB97M-V": 2.37, "PBE0-D3(BJ)": 2.44, "r²SCAN-D4": 2.35, "B2GP-PLYP-D3(BJ)": 2.55, "CCSD(T)": 2.42}, {"member": "e⁻ + SnH3(SiMe3) → SnH2(SiMe3) + H⁻ (X = SiMe3, trimethylsilyl)", "ωB97M-V": 2.36, "PBE0-D3(BJ)": 2.42, "r²SCAN-D4": 2.33, "B2GP-PLYP-D3(BJ)": 2.52, "CCSD(T)": 2.4}, {"member": "e⁻ + SnH3F → SnH2F + H⁻ (X = F)", "ωB97M-V": 2.41, "PBE0-D3(BJ)": 2.47, "r²SCAN-D4": 2.37, "B2GP-PLYP-D3(BJ)": 2.6, "CCSD(T)": 2.49}, {"member": "e⁻ + SnH3Cl → SnH2Cl + H⁻ (X = Cl)", "ωB97M-V": 2.38, "PBE0-D3(BJ)": 2.44, "r²SCAN-D4": 2.34, "B2GP-PLYP-D3(BJ)": 2.56, "CCSD(T)": 2.45}, {"member": "e⁻ + SnH3Br → SnH2Br + H⁻ (X = Br)", "ωB97M-V": 2.36, "PBE0-D3(BJ)": 2.41, "r²SCAN-D4": 2.31, "B2GP-PLYP-D3(BJ)": 2.53, "CCSD(T)": 2.42}, {"member": "e⁻ + SnH3I → SnH2I + H⁻ (X = I)", "ωB97M-V": 2.32, "PBE0-D3(BJ)": 2.38, "r²SCAN-D4": 2.27, "B2GP-PLYP-D3(BJ)": 2.49, "CCSD(T)": 2.38}, {"member": "e⁻ + SnH3(NCO) → SnH2(NCO) + H⁻ (X = NCO, isocyanato)", "ωB97M-V": 2.39, "PBE0-D3(BJ)": 2.44, "r²SCAN-D4": 2.34, "B2GP-PLYP-D3(BJ)": 2.57, "CCSD(T)": 2.46}, {"member": "e⁻ + SnH3(NH2) → SnH2(NH2) + H⁻ (X = NH2, amido)", "ωB97M-V": 2.32, "PBE0-D3(BJ)": 2.36, "r²SCAN-D4": 2.24, "B2GP-PLYP-D3(BJ)": 2.49, "CCSD(T)": 2.39}, {"member": "e⁻ + SnH3(NHMe) → SnH2(NHMe) + H⁻ (X = NHMe, methylamido)", "ωB97M-V": 2.28, "PBE0-D3(BJ)": 2.31, "r²SCAN-D4": 2.18, "B2GP-PLYP-D3(BJ)": 2.45, "CCSD(T)": 2.35}, {"member": "e⁻ + SnH3(NHtBu) → SnH2(NHtBu) + H⁻ (X = NHtBu, tert-butylamido)", "ωB97M-V": 2.29, "PBE0-D3(BJ)": 2.31, "r²SCAN-D4": 2.19, "B2GP-PLYP-D3(BJ)": 2.45, "CCSD(T)": 2.35}, {"member": "e⁻ + SnH3(NMe2) → SnH2(NMe2) + H⁻ (X = NMe2, dimethylamido)", "ωB97M-V": 2.24, "PBE0-D3(BJ)": 2.25, "r²SCAN-D4": 2.11, "B2GP-PLYP-D3(BJ)": 2.38, "CCSD(T)": 2.3}, {"member": "e⁻ + SnH3(NEt2) → SnH2(NEt2) + H⁻ (X = NEt2, diethylamido)", "ωB97M-V": 2.26, "PBE0-D3(BJ)": 2.27, "r²SCAN-D4": 2.13, "B2GP-PLYP-D3(BJ)": 2.41, "CCSD(T)": 2.32}, {"member": "e⁻ + SnH3(NiPr2) → SnH2(NiPr2) + H⁻ (X = NiPr2, diisopropylamido)", "ωB97M-V": 2.25, "PBE0-D3(BJ)": 2.25, "r²SCAN-D4": 2.11, "B2GP-PLYP-D3(BJ)": 2.38}, {"member": "e⁻ + SnH3(hmds) → SnH2(hmds) + H⁻ (X = hmds, bis(trimethylsilyl)amido)", "ωB97M-V": 2.36, "PBE0-D3(BJ)": 2.42, "r²SCAN-D4": 2.3, "B2GP-PLYP-D3(BJ)": 2.54}, {"member": "e⁻ + SnH3(OH) → SnH2(OH) + H⁻ (X = OH, hydroxo)", "ωB97M-V": 2.37, "PBE0-D3(BJ)": 2.43, "r²SCAN-D4": 2.32, "B2GP-PLYP-D3(BJ)": 2.56, "CCSD(T)": 2.45}, {"member": "e⁻ + SnH3(OMe) → SnH2(OMe) + H⁻ (X = OMe, methoxo)", "ωB97M-V": 2.37, "PBE0-D3(BJ)": 2.42, "r²SCAN-D4": 2.31, "B2GP-PLYP-D3(BJ)": 2.55, "CCSD(T)": 2.44}, {"member": "e⁻ + SnH3(OiPr) → SnH2(OiPr) + H⁻ (X = OiPr, isopropoxo)", "ωB97M-V": 2.35, "PBE0-D3(BJ)": 2.4, "r²SCAN-D4": 2.29, "B2GP-PLYP-D3(BJ)": 2.53, "CCSD(T)": 2.43}, {"member": "e⁻ + SnH3(OSiMe3) → SnH2(OSiMe3) + H⁻ (X = OSiMe3, trimethylsiloxo)", "ωB97M-V": 2.38, "PBE0-D3(BJ)": 2.44, "r²SCAN-D4": 2.33, "B2GP-PLYP-D3(BJ)": 2.56, "CCSD(T)": 2.46}, {"member": "e⁻ + SnH3(SH) → SnH2(SH) + H⁻ (X = SH, sulfanyl)", "ωB97M-V": 2.34, "PBE0-D3(BJ)": 2.39, "r²SCAN-D4": 2.28, "B2GP-PLYP-D3(BJ)": 2.51, "CCSD(T)": 2.4}, {"member": "e⁻ + SnH3(SMe) → SnH2(SMe) + H⁻ (X = SMe, methanethiolato)", "ωB97M-V": 2.32, "PBE0-D3(BJ)": 2.37, "r²SCAN-D4": 2.25, "B2GP-PLYP-D3(BJ)": 2.49, "CCSD(T)": 2.38}], "agreement": {"margin": 0.05, "all methods": {"on_each_member's_sign": {"agree": 27, "disagree": 0}, "on_each_pair's_order": {"agree": 181, "disagree": 0, "too_close_to_tell": 170}}, "PBE0-D3(BJ) against ωB97M-V": {"on_each_member's_sign": {"agree": 27, "disagree": 0}, "on_each_pair's_order": {"agree": 196, "disagree": 0, "too_close_to_tell": 155}, "mean_difference": 0.0485, "mean_absolute_difference_as_percent_of_the_mean_size": 2.1, "mean_absolute_difference_in_changes_between_members_as_percent_of_their_mean_size": 25.5}, "r²SCAN-D4 against ωB97M-V": {"on_each_member's_sign": {"agree": 27, "disagree": 0}, "on_each_pair's_order": {"agree": 196, "disagree": 0, "too_close_to_tell": 155}, "mean_difference": -0.0611, "mean_absolute_difference_as_percent_of_the_mean_size": 2.6, "mean_absolute_difference_in_changes_between_members_as_percent_of_their_mean_size": 46.4}, "B2GP-PLYP-D3(BJ) against ωB97M-V": {"on_each_member's_sign": {"agree": 27, "disagree": 0}, "on_each_pair's_order": {"agree": 198, "disagree": 0, "too_close_to_tell": 153}, "mean_difference": 0.173, "mean_absolute_difference_as_percent_of_the_mean_size": 7.3, "mean_absolute_difference_in_changes_between_members_as_percent_of_their_mean_size": 19.7}, "CCSD(T) against ωB97M-V": {"on_each_member's_sign": {"agree": 25, "disagree": 0}, "on_each_pair's_order": {"agree": 153, "disagree": 0, "too_close_to_tell": 147}, "mean_difference": 0.0632, "mean_absolute_difference_as_percent_of_the_mean_size": 2.7, "mean_absolute_difference_in_changes_between_members_as_percent_of_their_mean_size": 15.6}}}, {"quantity": "the threshold at 0 K of dissociative ionisation, in eV", "methods_and_checks": ["A threshold is the least energy that an electron has to bring for the parts at rest, with no barrier or resonance calculated, and a negative one means that the step gives out energy. Single points in PySCF, in a triple-zeta basis with diffuse functions (quadruple zeta for CCSD(T)), on ωB97X-D3(BJ) structures, with a shared spin–orbit shift and, unless the value is vertical, zero-point energy. A member may never have been made. Each ion has the lowest form that any start reached. Other isomers weren't searched for, and may lie lower. The check that follows covers only the members that are marked as within it. On 16 measured thresholds of dissociative ionisation (of halomethanes, three hydrides and three carbonyls), ωB97M-V is off by a mean of 0.25 eV (2.1%), which passes the limit of 3% that was set beforehand, as do its trends."], "members": [{"member": "e⁻ + SnH3Me → SnH2Me⁺ + H + 2 e⁻ (X = Me)", "ωB97M-V": 10.3, "PBE0-D3(BJ)": 10.22, "r²SCAN-D4": 10.33, "B2GP-PLYP-D3(BJ)": 10.22, "CCSD(T)": 10.37}, {"member": "e⁻ + SnH3Et → SnH2Et⁺ + H + 2 e⁻ (X = Et)", "ωB97M-V": 10.18, "PBE0-D3(BJ)": 10.09, "r²SCAN-D4": 10.2, "B2GP-PLYP-D3(BJ)": 10.09, "CCSD(T)": 10.25}, {"member": "e⁻ + SnH3(iPr) → SnH2(iPr)⁺ + H + 2 e⁻ (X = iPr, isopropyl)", "ωB97M-V": 10.11, "PBE0-D3(BJ)": 9.99, "r²SCAN-D4": 10.1, "B2GP-PLYP-D3(BJ)": 10.0, "CCSD(T)": 10.17}, {"member": "e⁻ + SnH3(tBu) → SnH2(tBu)⁺ + H + 2 e⁻ (X = tBu, tert-butyl)", "ωB97M-V": 10.03, "PBE0-D3(BJ)": 9.9, "r²SCAN-D4": 10.0, "B2GP-PLYP-D3(BJ)": 9.92, "CCSD(T)": 10.09}, {"member": "e⁻ + SnH3(CF3) → SnH2(CF3)⁺ + H + 2 e⁻ (X = CF3, trifluoromethyl)", "ωB97M-V": 11.22, "PBE0-D3(BJ)": 11.09, "r²SCAN-D4": 11.19, "B2GP-PLYP-D3(BJ)": 11.15, "CCSD(T)": 11.29}, {"member": "e⁻ + SnH3(vinyl) → SnH2(vinyl)⁺ + H + 2 e⁻ (X = vinyl, vinyl)", "ωB97M-V": 10.16, "PBE0-D3(BJ)": 10.06, "r²SCAN-D4": 10.15, "B2GP-PLYP-D3(BJ)": 10.05, "CCSD(T)": 10.23}, {"member": "e⁻ + SnH3Ph → SnH2Ph⁺ + H + 2 e⁻ (X = Ph)", "ωB97M-V": 9.92, "PBE0-D3(BJ)": 9.78, "r²SCAN-D4": 9.86, "B2GP-PLYP-D3(BJ)": 9.77, "CCSD(T)": 9.97}, {"member": "e⁻ + SnH3(SiH3) → SnH2(SiH3)⁺ + H + 2 e⁻ (X = SiH3, silyl)", "ωB97M-V": 10.27, "PBE0-D3(BJ)": 10.22, "r²SCAN-D4": 10.34, "B2GP-PLYP-D3(BJ)": 10.18, "CCSD(T)": 10.34}, {"member": "e⁻ + SnH3(SiMe3) → SnH2(SiMe3)⁺ + H + 2 e⁻ (X = SiMe3, trimethylsilyl)", "ωB97M-V": 9.7, "PBE0-D3(BJ)": 9.62, "r²SCAN-D4": 9.74, "B2GP-PLYP-D3(BJ)": 9.62, "CCSD(T)": 9.81}, {"member": "e⁻ + SnH3F → SnH2F⁺ + H + 2 e⁻ (X = F)", "ωB97M-V": 11.21, "PBE0-D3(BJ)": 11.14, "r²SCAN-D4": 11.22, "B2GP-PLYP-D3(BJ)": 11.15, "CCSD(T)": 11.26}, {"member": "e⁻ + SnH3Cl → SnH2Cl⁺ + H + 2 e⁻ (X = Cl)", "ωB97M-V": 10.96, "PBE0-D3(BJ)": 10.88, "r²SCAN-D4": 10.96, "B2GP-PLYP-D3(BJ)": 10.88, "CCSD(T)": 11.01}, {"member": "e⁻ + SnH3Br → SnH2Br⁺ + H + 2 e⁻ (X = Br)", "ωB97M-V": 10.83, "PBE0-D3(BJ)": 10.73, "r²SCAN-D4": 10.82, "B2GP-PLYP-D3(BJ)": 10.73, "CCSD(T)": 10.87}, {"member": "e⁻ + SnH3I → SnH2I⁺ + H + 2 e⁻ (X = I)", "ωB97M-V": 10.64, "PBE0-D3(BJ)": 10.52, "r²SCAN-D4": 10.6, "B2GP-PLYP-D3(BJ)": 10.5, "CCSD(T)": 10.64}, {"member": "e⁻ + SnH3(NCO) → SnH2(NCO)⁺ + H + 2 e⁻ (X = NCO, isocyanato)", "ωB97M-V": 10.91, "PBE0-D3(BJ)": 10.81, "r²SCAN-D4": 10.88, "B2GP-PLYP-D3(BJ)": 10.83, "CCSD(T)": 10.96}, {"member": "e⁻ + SnH3(NH2) → SnH2(NH2)⁺ + H + 2 e⁻ (X = NH2, amido)", "ωB97M-V": 9.99, "PBE0-D3(BJ)": 9.9, "r²SCAN-D4": 9.97, "B2GP-PLYP-D3(BJ)": 9.88, "CCSD(T)": 10.02}, {"member": "e⁻ + SnH3(NHMe) → SnH2(NHMe)⁺ + H + 2 e⁻ (X = NHMe, methylamido)", "ωB97M-V": 9.78, "PBE0-D3(BJ)": 9.66, "r²SCAN-D4": 9.71, "B2GP-PLYP-D3(BJ)": 9.63, "CCSD(T)": 9.77}, {"member": "e⁻ + SnH3(NHtBu) → SnH2(NHtBu)⁺ + H + 2 e⁻ (X = NHtBu, tert-butylamido)", "ωB97M-V": 9.6, "PBE0-D3(BJ)": 9.45, "r²SCAN-D4": 9.51, "B2GP-PLYP-D3(BJ)": 9.43, "CCSD(T)": 9.59}, {"member": "e⁻ + SnH3(NMe2) → SnH2(NMe2)⁺ + H + 2 e⁻ (X = NMe2, dimethylamido)", "ωB97M-V": 9.64, "PBE0-D3(BJ)": 9.5, "r²SCAN-D4": 9.54, "B2GP-PLYP-D3(BJ)": 9.45, "CCSD(T)": 9.59}, {"member": "e⁻ + SnH3(NEt2) → SnH2(NEt2)⁺ + H + 2 e⁻ (X = NEt2, diethylamido)", "ωB97M-V": 9.51, "PBE0-D3(BJ)": 9.35, "r²SCAN-D4": 9.38, "B2GP-PLYP-D3(BJ)": 9.32, "CCSD(T)": 9.46}, {"member": "e⁻ + SnH3(NiPr2) → SnH2(NiPr2)⁺ + H + 2 e⁻ (X = NiPr2, diisopropylamido)", "ωB97M-V": 9.38, "PBE0-D3(BJ)": 9.21, "r²SCAN-D4": 9.24, "B2GP-PLYP-D3(BJ)": 9.17}, {"member": "e⁻ + SnH3(hmds) → SnH2(hmds)⁺ + H + 2 e⁻ (X = hmds, bis(trimethylsilyl)amido)", "ωB97M-V": 9.61, "PBE0-D3(BJ)": 9.45, "r²SCAN-D4": 9.53, "B2GP-PLYP-D3(BJ)": 9.55}, {"member": "e⁻ + SnH3(OH) → SnH2(OH)⁺ + H + 2 e⁻ (X = OH, hydroxo)", "ωB97M-V": 10.59, "PBE0-D3(BJ)": 10.51, "r²SCAN-D4": 10.58, "B2GP-PLYP-D3(BJ)": 10.51, "CCSD(T)": 10.64}, {"member": "e⁻ + SnH3(OMe) → SnH2(OMe)⁺ + H + 2 e⁻ (X = OMe, methoxo)", "ωB97M-V": 10.43, "PBE0-D3(BJ)": 10.34, "r²SCAN-D4": 10.39, "B2GP-PLYP-D3(BJ)": 10.31, "CCSD(T)": 10.45}, {"member": "e⁻ + SnH3(OiPr) → SnH2(OiPr)⁺ + H + 2 e⁻ (X = OiPr, isopropoxo)", "ωB97M-V": 10.24, "PBE0-D3(BJ)": 10.13, "r²SCAN-D4": 10.19, "B2GP-PLYP-D3(BJ)": 10.12, "CCSD(T)": 10.27}, {"member": "e⁻ + SnH3(OSiMe3) → SnH2(OSiMe3)⁺ (rearranged) + H + 2 e⁻ (X = OSiMe3, trimethylsiloxo)", "note": "SnH2(OSiMe3)⁺ has 1 stretched or broken C–Si bond (4.68 Å) and 1 new Sn–C contact at a bonding distance (2.10 Å). So this value isn't comparable with an intact ion's.", "ωB97M-V": 9.51, "PBE0-D3(BJ)": 9.44, "r²SCAN-D4": 9.52, "B2GP-PLYP-D3(BJ)": 9.41, "CCSD(T)": 9.61}, {"member": "e⁻ + SnH3(SH) → SnH2(SH)⁺ + H + 2 e⁻ (X = SH, sulfanyl)", "ωB97M-V": 10.37, "PBE0-D3(BJ)": 10.27, "r²SCAN-D4": 10.34, "B2GP-PLYP-D3(BJ)": 10.26, "CCSD(T)": 10.41}, {"member": "e⁻ + SnH3(SMe) → SnH2(SMe)⁺ + H + 2 e⁻ (X = SMe, methanethiolato)", "ωB97M-V": 10.1, "PBE0-D3(BJ)": 9.97, "r²SCAN-D4": 10.03, "B2GP-PLYP-D3(BJ)": 9.97, "CCSD(T)": 10.12}], "agreement": {"margin": 0.05, "all methods": {"on_each_member's_sign": {"agree": 27, "disagree": 0}, "on_each_pair's_order": {"agree": 326, "disagree": 0, "too_close_to_tell": 25}}, "PBE0-D3(BJ) against ωB97M-V": {"on_each_member's_sign": {"agree": 27, "disagree": 0}, "on_each_pair's_order": {"agree": 332, "disagree": 0, "too_close_to_tell": 19}, "mean_difference": -0.11, "mean_absolute_difference_as_percent_of_the_mean_size": 1.1, "mean_absolute_difference_in_changes_between_members_as_percent_of_their_mean_size": 6.0}, "r²SCAN-D4 against ωB97M-V": {"on_each_member's_sign": {"agree": 27, "disagree": 0}, "on_each_pair's_order": {"agree": 327, "disagree": 0, "too_close_to_tell": 24}, "mean_difference": -0.0322, "mean_absolute_difference_as_percent_of_the_mean_size": 0.4, "mean_absolute_difference_in_changes_between_members_as_percent_of_their_mean_size": 9.3}, "B2GP-PLYP-D3(BJ) against ωB97M-V": {"on_each_member's_sign": {"agree": 27, "disagree": 0}, "on_each_pair's_order": {"agree": 331, "disagree": 0, "too_close_to_tell": 20}, "mean_difference": -0.114, "mean_absolute_difference_as_percent_of_the_mean_size": 1.1, "mean_absolute_difference_in_changes_between_members_as_percent_of_their_mean_size": 7.4}, "CCSD(T) against ωB97M-V": {"on_each_member's_sign": {"agree": 25, "disagree": 0}, "on_each_pair's_order": {"agree": 280, "disagree": 0, "too_close_to_tell": 20}, "mean_difference": 0.0396, "mean_absolute_difference_as_percent_of_the_mean_size": 0.5, "mean_absolute_difference_in_changes_between_members_as_percent_of_their_mean_size": 7.5}}}, {"quantity": "the threshold at 0 K of dissociative attachment, with the electron on what remains, in eV", "methods_and_checks": ["A threshold is the least energy that an electron has to bring for the parts at rest, with no barrier or resonance calculated, and a negative one means that the step gives out energy. Single points in PySCF, in a triple-zeta basis with diffuse functions (quadruple zeta for CCSD(T)), on ωB97X-D3(BJ) structures, with a shared spin–orbit shift and, unless the value is vertical, zero-point energy. A member may never have been made. Each ion has the lowest form that any start reached. Other isomers weren't searched for, and may lie lower. Thresholds of attachment aren't checked against measurements."], "members": [{"member": "e⁻ + SnH3Me → SnH2Me⁻ + H (X = Me)", "ωB97M-V": 1.53, "PBE0-D3(BJ)": 1.46, "r²SCAN-D4": 1.44, "B2GP-PLYP-D3(BJ)": 1.48, "CCSD(T)": 1.5}, {"member": "e⁻ + SnH3Et → SnH2Et⁻ + H (X = Et)", "ωB97M-V": 1.47, "PBE0-D3(BJ)": 1.41, "r²SCAN-D4": 1.39, "B2GP-PLYP-D3(BJ)": 1.43, "CCSD(T)": 1.44}, {"member": "e⁻ + SnH3(iPr) → SnH2(iPr)⁻ + H (X = iPr, isopropyl)", "ωB97M-V": 1.42, "PBE0-D3(BJ)": 1.36, "r²SCAN-D4": 1.33, "B2GP-PLYP-D3(BJ)": 1.37, "CCSD(T)": 1.39}, {"member": "e⁻ + SnH3(tBu) → SnH2(tBu)⁻ + H (X = tBu, tert-butyl)", "ωB97M-V": 1.36, "PBE0-D3(BJ)": 1.31, "r²SCAN-D4": 1.27, "B2GP-PLYP-D3(BJ)": 1.31, "CCSD(T)": 1.32}, {"member": "e⁻ + SnH3(CF3) → SnH2(CF3)⁻ + H (X = CF3, trifluoromethyl)", "ωB97M-V": 0.6, "PBE0-D3(BJ)": 0.58, "r²SCAN-D4": 0.55, "B2GP-PLYP-D3(BJ)": 0.55, "CCSD(T)": 0.58}, {"member": "e⁻ + SnH3(vinyl) → SnH2(vinyl)⁻ + H (X = vinyl, vinyl)", "ωB97M-V": 1.32, "PBE0-D3(BJ)": 1.26, "r²SCAN-D4": 1.24, "B2GP-PLYP-D3(BJ)": 1.27, "CCSD(T)": 1.29}, {"member": "e⁻ + SnH3Ph → SnH2Ph⁻ + H (X = Ph)", "ωB97M-V": 1.19, "PBE0-D3(BJ)": 1.12, "r²SCAN-D4": 1.09, "B2GP-PLYP-D3(BJ)": 1.13, "CCSD(T)": 1.15}, {"member": "e⁻ + SnH3(SiH3) → SnH2(SiH3)⁻ + H (X = SiH3, silyl)", "ωB97M-V": 0.99, "PBE0-D3(BJ)": 0.91, "r²SCAN-D4": 0.9, "B2GP-PLYP-D3(BJ)": 0.96, "CCSD(T)": 0.97}, {"member": "e⁻ + SnH3(SiMe3) → SnH2(SiMe3)⁻ + H (X = SiMe3, trimethylsilyl)", "ωB97M-V": 1.27, "PBE0-D3(BJ)": 1.21, "r²SCAN-D4": 1.19, "B2GP-PLYP-D3(BJ)": 1.21, "CCSD(T)": 1.2}, {"member": "e⁻ + SnH3F → SnH2F⁻ + H (X = F)", "ωB97M-V": 0.82, "PBE0-D3(BJ)": 0.77, "r²SCAN-D4": 0.77, "B2GP-PLYP-D3(BJ)": 0.78, "CCSD(T)": 0.83}, {"member": "e⁻ + SnH3Cl → SnH2Cl⁻ + H (X = Cl)", "ωB97M-V": 0.6, "PBE0-D3(BJ)": 0.54, "r²SCAN-D4": 0.54, "B2GP-PLYP-D3(BJ)": 0.54, "CCSD(T)": 0.59}, {"member": "e⁻ + SnH3Br → SnH2Br⁻ + H (X = Br)", "ωB97M-V": 0.52, "PBE0-D3(BJ)": 0.46, "r²SCAN-D4": 0.46, "B2GP-PLYP-D3(BJ)": 0.45, "CCSD(T)": 0.51}, {"member": "e⁻ + SnH3I → SnH2I⁻ + H (X = I)", "ωB97M-V": 0.41, "PBE0-D3(BJ)": 0.35, "r²SCAN-D4": 0.35, "B2GP-PLYP-D3(BJ)": 0.35, "CCSD(T)": 0.4}, {"member": "e⁻ + SnH3(NCO) → SnH2(NCO)⁻ + H (X = NCO, isocyanato)", "ωB97M-V": 0.47, "PBE0-D3(BJ)": 0.42, "r²SCAN-D4": 0.43, "B2GP-PLYP-D3(BJ)": 0.4, "CCSD(T)": 0.44}, {"member": "e⁻ + SnH3(NH2) → SnH2(NH2)⁻ + H (X = NH2, amido)", "ωB97M-V": 1.31, "PBE0-D3(BJ)": 1.25, "r²SCAN-D4": 1.23, "B2GP-PLYP-D3(BJ)": 1.26, "CCSD(T)": 1.3}, {"member": "e⁻ + SnH3(NHMe) → SnH2(NHMe)⁻ + H (X = NHMe, methylamido)", "ωB97M-V": 1.22, "PBE0-D3(BJ)": 1.16, "r²SCAN-D4": 1.13, "B2GP-PLYP-D3(BJ)": 1.17, "CCSD(T)": 1.2}, {"member": "e⁻ + SnH3(NHtBu) → SnH2(NHtBu)⁻ + H (X = NHtBu, tert-butylamido)", "ωB97M-V": 1.19, "PBE0-D3(BJ)": 1.14, "r²SCAN-D4": 1.11, "B2GP-PLYP-D3(BJ)": 1.15, "CCSD(T)": 1.17}, {"member": "e⁻ + SnH3(NMe2) → SnH2(NMe2)⁻ + H (X = NMe2, dimethylamido)", "ωB97M-V": 1.11, "PBE0-D3(BJ)": 1.06, "r²SCAN-D4": 1.03, "B2GP-PLYP-D3(BJ)": 1.07, "CCSD(T)": 1.1}, {"member": "e⁻ + SnH3(NEt2) → SnH2(NEt2)⁻ + H (X = NEt2, diethylamido)", "ωB97M-V": 1.13, "PBE0-D3(BJ)": 1.07, "r²SCAN-D4": 1.04, "B2GP-PLYP-D3(BJ)": 1.09, "CCSD(T)": 1.11}, {"member": "e⁻ + SnH3(NiPr2) → SnH2(NiPr2)⁻ + H (X = NiPr2, diisopropylamido)", "ωB97M-V": 1.14, "PBE0-D3(BJ)": 1.08, "r²SCAN-D4": 1.03, "B2GP-PLYP-D3(BJ)": 1.09}, {"member": "e⁻ + SnH3(hmds) → SnH2(hmds)⁻ + H (X = hmds, bis(trimethylsilyl)amido)", "ωB97M-V": 0.81, "PBE0-D3(BJ)": 0.78, "r²SCAN-D4": 0.73, "B2GP-PLYP-D3(BJ)": 0.76}, {"member": "e⁻ + SnH3(OH) → SnH2(OH)⁻ + H (X = OH, hydroxo)", "ωB97M-V": 1.07, "PBE0-D3(BJ)": 1.02, "r²SCAN-D4": 1.01, "B2GP-PLYP-D3(BJ)": 1.03, "CCSD(T)": 1.07}, {"member": "e⁻ + SnH3(OMe) → SnH2(OMe)⁻ + H (X = OMe, methoxo)", "ωB97M-V": 0.94, "PBE0-D3(BJ)": 0.88, "r²SCAN-D4": 0.87, "B2GP-PLYP-D3(BJ)": 0.9, "CCSD(T)": 0.94}, {"member": "e⁻ + SnH3(OiPr) → SnH2(OiPr)⁻ + H (X = OiPr, isopropoxo)", "ωB97M-V": 0.91, "PBE0-D3(BJ)": 0.86, "r²SCAN-D4": 0.85, "B2GP-PLYP-D3(BJ)": 0.87, "CCSD(T)": 0.9}, {"member": "e⁻ + SnH3(OSiMe3) → SnH2(OSiMe3)⁻ + H (X = OSiMe3, trimethylsiloxo)", "ωB97M-V": 0.8, "PBE0-D3(BJ)": 0.76, "r²SCAN-D4": 0.75, "B2GP-PLYP-D3(BJ)": 0.76, "CCSD(T)": 0.78}, {"member": "e⁻ + SnH3(SH) → SnH2(SH)⁻ + H (X = SH, sulfanyl)", "ωB97M-V": 0.81, "PBE0-D3(BJ)": 0.75, "r²SCAN-D4": 0.74, "B2GP-PLYP-D3(BJ)": 0.75, "CCSD(T)": 0.79}, {"member": "e⁻ + SnH3(SMe) → SnH2(SMe)⁻ + H (X = SMe, methanethiolato)", "ωB97M-V": 0.84, "PBE0-D3(BJ)": 0.78, "r²SCAN-D4": 0.77, "B2GP-PLYP-D3(BJ)": 0.78, "CCSD(T)": 0.81}], "agreement": {"margin": 0.05, "all methods": {"on_each_member's_sign": {"agree": 27, "disagree": 0}, "on_each_pair's_order": {"agree": 311, "disagree": 0, "too_close_to_tell": 40}}, "PBE0-D3(BJ) against ωB97M-V": {"on_each_member's_sign": {"agree": 27, "disagree": 0}, "on_each_pair's_order": {"agree": 316, "disagree": 0, "too_close_to_tell": 35}, "mean_difference": -0.0556, "mean_absolute_difference_as_percent_of_the_mean_size": 5.5, "mean_absolute_difference_in_changes_between_members_as_percent_of_their_mean_size": 3.2}, "r²SCAN-D4 against ωB97M-V": {"on_each_member's_sign": {"agree": 27, "disagree": 0}, "on_each_pair's_order": {"agree": 316, "disagree": 0, "too_close_to_tell": 35}, "mean_difference": -0.0744, "mean_absolute_difference_as_percent_of_the_mean_size": 7.4, "mean_absolute_difference_in_changes_between_members_as_percent_of_their_mean_size": 5.3}, "B2GP-PLYP-D3(BJ) against ωB97M-V": {"on_each_member's_sign": {"agree": 27, "disagree": 0}, "on_each_pair's_order": {"agree": 318, "disagree": 0, "too_close_to_tell": 33}, "mean_difference": -0.0496, "mean_absolute_difference_as_percent_of_the_mean_size": 4.9, "mean_absolute_difference_in_changes_between_members_as_percent_of_their_mean_size": 3.1}, "CCSD(T) against ωB97M-V": {"on_each_member's_sign": {"agree": 25, "disagree": 0}, "on_each_pair's_order": {"agree": 272, "disagree": 0, "too_close_to_tell": 28}, "mean_difference": -0.0208, "mean_absolute_difference_as_percent_of_the_mean_size": 2.1, "mean_absolute_difference_in_changes_between_members_as_percent_of_their_mean_size": 4.5}}}]}